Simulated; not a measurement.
{"formula": "YPTeS3", "space_group": "P-1", "property": "point defect", "of": {"defect": "S vacancy", "site": ["S", "2i", 0.0886, 0.0142, 0.7557]}, "method": {"name": "r²SCAN+rVV10 supercell at one k-point, searched from several starting structures in PBEsol, corrected for its size, and set against HSE06's band edges", "program": "VASP 6.6.1, with our DFT code for the band edges and the permittivity, and pydefect 0.10.1 for the correction", "known_error": "Seven anion vacancies' levels were 0.6 eV from measured ones on average; formation energies were 0.5 eV off for Schottky and Frenkel pairs, nearly all in halides, and a like calculation of neutral oxygen vacancies was 0.8 eV off."}, "notes": ["The remaining notes are on the crystal's structure and ground state.", "Without spin–orbit coupling, a narrow gap in r²SCAN+rVV10 of a compound of Sb, Te, Hg or Tl can be too wide as well as too narrow."], "caution": "Some of these results are doubtful; see the notes after them.", "values": {"stable_charges": null, "transition_levels": null, "formation_energy_with_fermi_level_at_valence_band_top_eV": null, "formation_energy_with_fermi_level_in_mid_gap_eV": null}, "structure": {"cell": {"a": 6.617, "b": 6.625, "c": 7.436, "alpha": 87.25, "beta": 86.16, "gamma": 80.77}, "sites": [["Y", "2i", 0.2035, 0.2022, 0.0548], ["P", "2i", 0.305, 0.7577, 0.8054], ["Te", "2i", 0.3974, 0.2755, 0.3997], ["S", "2i", 0.0886, 0.0142, 0.7557], ["S", "2i", 0.1291, 0.5269, 0.7919], ["S", "2i", 0.3881, 0.7768, 0.067]], "relaxed_in": "r²SCAN+rVV10", "starting_structure": "a calculated one from the Open Quantum Materials Database"}, "ground_state": {"method": "r²SCAN+rVV10", "program": "our DFT code", "energy_above_hull_meV_per_atom": 104, "magnetic_order": "none"}, "notes_on_the_results": {"notes": ["Charges from +4 to 0 were calculated, in a supercell of 48 atoms whose images lie 11.3 Å apart. There, at one mean-value k-point, away from Γ, VASP relaxed ten defect structures with PBEsol, and then, with r²SCAN+rVV10, the best at each charge that the defect held. A relaxation stops, often at its first step in the second functional, once it is predicted to gain under 4 meV more in the first or 8 meV in the second, and that gain is counted. One that runs out of steps may have up to 50 meV left. The size correction (after Kumagai and Oba) uses a static permittivity of 6.4 to 11.1 by axis. Of three sites it is on the one that is lowest at a charge of +2, by 0.06 and 0.09 eV in PBEsol. Its other charges were started only there, and on another site its levels may differ.", "The band edges are HSE06's, by our DFT code, 1.6 eV apart. Aligned by the mean electrostatic potential, HSE06's valence-band top lies 0.24 eV below r²SCAN+rVV10's, and its conduction-band bottom 0.25 eV above r²SCAN+rVV10's, whose gap is 1.07 eV with the supercell's settings. These values leave out spin–orbit coupling, which hardly changes the ground state's gap. Unless it is said below, a deep level stays put while those edges move, so its depth changes by that edge's shift.", "The defect's levels aren't settled, since at a charge of +4 the whole cell rearranged. Started from the same rearrangement, the perfect supercell gains nothing that matters in PBEsol, so the rearrangement is the defect's own, and reaches too far for this cell.", "The study goes on without counting those runs of the defect, so none of the numbers below is settled. That leaves no calculated state at a charge of +4, though one there may be stable. It may lie far lower, so any formation energy below may be far too high, and any charge beyond those that were calculated is a guess. As the Fermi level rises through the gap, the defect's charge goes from +1 to 0. (+1/0) lies 0.31 eV above the valence-band top and 1.26 eV below the conduction-band bottom.", "At a charge of +1, with one unpaired electron and 82% of the atoms' spin on two Te, its nearest P (at first 2.07 Å away) moves about 0.35 Å inwards. At a charge of 0, its nearest P (at first 2.07 Å away) moves about 0.25 Å inwards.", "Formation energy, not settled: 1.16 eV with the Fermi level in mid-gap (0.85 eV at the valence-band top and 1.16 eV at the conduction-band bottom), under the conditions of growth that favour the defect most, with a chemical potential, counted from the element at 0 K, of −0.54 eV for S, in equilibrium with elemental P, solid Y₂S₃ from the Materials Project and solid YPS₄ from the Materials Project. These energies put the crystal 104 meV per atom above its competing phases of other formulas, so it is taken as level with them, which narrows the chemical potentials' range or fixes them.", "At a charge of +1 the defect can capture an electron from the conduction-band bottom, which frees 1.26 eV. Its luminescence isn't settled, since its levels aren't, so these numbers are only for information. The atoms then move, by 5.2 amu^½ Å in mass-weighted distance, and give 0.51 eV to phonons, so the emission peaks at 0.75 eV. Of that relaxation, 0.08 eV is the correction for the cell's size, mostly for the ions' polarisation beyond it. The motion and its forces are only those within the cell. By the forces that set off that motion, the phonons' mean energy is 23 meV, and so the Huang–Rhys factor is 22. That makes the band 0.25 eV wide at half its height in the cold, and 0.39 eV at 300 K. The two states' parabolas cross 0.27 eV up, which is the classical barrier to capture without light. Any error in HSE06's gap passes into these energies.", "At a charge of +4 at least one starting structure didn't settle, or rearranged the whole cell, and is left out. No run was made at a negative charge, since the search stops where PBEsol shows no level of the defect's own for more electrons, so such a state isn't ruled out.", "These further numbers aren't settled. A state at a charge of +4 isn't counted, since the whole cell rearranged. If it is counted, then by r²SCAN+rVV10's own states, at +4, +2, +1 and 0, the uncounted state at a charge of +4 misses being stable by 0.98 eV."]}, "run_times": {"this_property": ["Our DFT code, r²SCAN single point (12 atoms, 36 k-points): 11 s on 4 vCPUs (AMD EPYC).", "Our DFT code, r²SCAN single point (12 atoms, 140 k-points): 11 s on 16 vCPUs (AMD EPYC).", "Our DFT code, r²SCAN single point with band energies, 2 runs (12 atoms, 36 k-points): 8 s (bands at 66 k-points) and 13 s (bands at 132 k-points) on 16 vCPUs (AMD EPYC).", "Our DFT code, r²SCAN single point with band energies, 2 runs (12 atoms): 16 s (36 k-points, bands at 30 k-points) and 20 s (60 k-points, bands at 4 k-points) on 4 vCPUs.", "Our DFT code, HSE06 single point with band energies (12 atoms, 48 k-points, bands at 2 k-points): 2.7 min on 32 vCPUs (Intel Xeon).", "Our DFT code, r²SCAN DFPT Γ-point phonons, permittivity and Born charges with their ground state (12 atoms, 72 k-points, further k-points of its own for the field's response): 50 s on 16 vCPUs (AMD EPYC).", "pydefect, finite-size charge corrections, 13 runs: 2 to 3 s each on 4 vCPUs (AMD EPYC), summing to 29 s.", "Its runs, timed or not, include those on the perfect crystal, and any on an element, but not those behind its hull of competing phases."]}}